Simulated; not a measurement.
{"formula": "Na2LiAs", "space_group": "P6_3/mmc", "property": "Bader charges", "method": {"name": "r²SCAN, with Bader's analysis of the density", "program": "our DFT code", "known_error": "In our tests on over 100 crystals, our DFT code's and VASP's mean charges of an element differed by 0.01 e in the median, and by about 0.3 e at most, in perchlorates, where our DFT code's match a calculation with all the electrons."}, "notes": ["A Bader charge is not an oxidation state: in a salt it's usually smaller, and in an alloy it also counts how the atoms share the space.", "Our own script averages the atoms' charges, and gives any maximum of the density on a bond between two like atoms of a non-metal or metalloid to those atoms."], "values": {"mean_charges_e": {"Na": 0.78, "Li": 0.86, "As": -2.42}, "mean_basin_volumes_Å3": {"Na": 10.7, "Li": 4.4, "As": 60.1}}, "structure": {"cell": {"a": 4.668, "c": 9.108}, "sites": [["Na", "4f", "1/3", "2/3", 0.5859], ["Li", "2b", 0, 0, 0.25], ["As", "2c", "1/3", "2/3", 0.25]], "relaxed_in": "r²SCAN", "starting_structure": "a calculated one, made by putting other elements into a structure from the Materials Project or the Crystallography Open Database and relaxing it with the learned potential PET-OMat"}, "ground_state": {"method": "r²SCAN", "program": "our DFT code", "energy_above_hull_meV_per_atom": 0, "magnetic_order": "none"}, "notes_on_the_results": {"notes": ["The remaining notes are on the crystal's structure and ground state.", "At its size, the gap in r²SCAN is typically 20 to 40% too narrow, by our tests, and can be under half the real one."]}, "run_times": {"this_property": ["Our DFT code, r²SCAN single point with Bader charges (8 atoms, 256 k-points): 6 s on 4 vCPUs (Intel Xeon)."]}}